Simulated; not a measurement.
{"material": "amorphous SiO₂/largely crystalline HfO₂ with an oxide layer of 75% Al and 25% Sc", "family": "dipole layers between amorphous silica and largely crystalline hafnia", "design": {"dopant": "Sc", "codopant": "Al", "share": 75}, "added_cations_1e14_per_cm2": {"Al": 5.44, "Sc": 1.81}, "method": "Learned potentials made this structure. NEP89 quenched the two films, and PET-MAD relaxed them, and then, with every mass set to 25 u, melted the middle of the stack at 5000 K, held it at 3200 K for 4.5 ps, cooled it to 1400 K in 9 ps and then to 100 K, and relaxed it. r²SCAN at 500 eV (PAW, Γ point, dipole correction) then relaxed it for up to 12 steps, towards 0.12 eV/Å. Atoms tagged 0 stayed where the potentials put them, and those tagged 2 moved as one body. The undoped stacks' and crystalline oxides' values were calculated beforehand in the DFT code, with the same PAW files. A threshold shift is the vacuum step of a blank, which is the same stack with a layer of HfO₂, less this stack's.", "check_against_measurements": "This method missed its check: for six elements, differences between mean shifts were 0.32 V off, where 0.25 was allowed and predicting no change gives 0.44. That supports a large change's direction, and not its size. The other quantities are unchecked. Measured with Al alone, in other stacks: +40 mV for each 10¹⁴/cm² (Suarez-Segovia et al., IEEE Electron Device Letters), and +0.12 V for 0.56 nm of its oxide (Zheng et al., IEEE Transactions on Electron Devices, 2022). Measured with Sc alone, in other stacks: −0.05 V for a whole film of its oxide, with fixed charge taken out (Adachi et al., ECS Transactions 11(4), 157, 2007).", "limits": "There is no silicon channel, gate metal or fixed charge, and the layer was put at the interface by hand. The potentials have no explicit long-range electrostatics. PET-MAD's energies favour large dipoles more than r²SCAN's do, so it probably exaggerates differences between layers. The slab's free faces can set its gap. The melt's height is fixed by an assumed volume for each oxide, which the added thickness mostly repeats.", "note": "This is one small glass. Its step scatters from glass to glass by 0.6 to 1.2 V, depending on the layer, so only the mean of many is a prediction. A state's shares are as the DFT code divides it among the atoms, and another division would give other shares.", "zero_of_the_shifts": "The blank only adds HfO₂ to HfO₂, which should shift nothing, yet its vacuum step lies 0.26 ± 0.05 V from that of the stack with no layer, for an unknown cause. So the zero of these shifts is unsure by about that much, and those from the blank were mostly more negative than the measured ones.", "threshold_shift_of_all_cells_V": {"mean": 0.098, "standard_error": 0.076, "cells": 128, "mean_from_the_stack_with_no_layer": 0.363}, "r2SCAN": {"vacuum_step_hafnia_less_silica_eV": -1.556, "slab_gap_eV": 4.389, "highest_filled_state_shares": {"O": 0.95, "Si": 0.0, "Hf": 0.04, "Al": 0.0, "Sc": 0.0}, "lowest_empty_state_shares": {"O": 0.4, "Si": 0.0, "Hf": 0.59, "Al": 0.0, "Sc": 0.01}, "threshold_shift_V": 0.204, "largest_force_left_eV_per_angstrom": 0.068, "dopants": {"Al": {"effective_coordination_number": 4.26, "oxygen_bond_angstrom": 1.81, "share_of_its_oxygens_on_Si": 0.25, "share_of_its_oxygens_on_Hf": 0.71}, "Sc": {"effective_coordination_number": 4.65, "oxygen_bond_angstrom": 2.066, "share_of_its_oxygens_on_Si": 0.3, "share_of_its_oxygens_on_Hf": 0.7}}, "Si_O_Si_bridges": 43, "oxygens_on_one_Si": 10, "O_O_bonds": 0}, "structure_from_the_learned_potentials": {"cell_angstrom": [10.5, 10.5, 28.0], "elements": "O O O O Si O O Si O Si O Si O O O O O Si Si O O Si Si Si O Si O O O Si O O O Si Si O O O Si O Si O O Si O Si O O Si O O O O O Si O O O O O O Si O Si Si O O O Si O O Si O O Hf O O O O O Hf O Hf Hf O O O Hf Hf O Hf Hf O O Hf Hf O O O O O O O O O Hf O O Hf Hf O O O O O O O Hf O O O Hf Hf Hf O Hf Hf O O O Hf O O O Hf O O O Hf O Hf O Hf O Al Al O O O O O O O O Sc Al Al O O O Sc Al O Al", "tags": "11101010110011101010101001111111010100000111000000000001100111001111000111221212221211212222211111112212122121221211212111211122221221122111212211111111111111111111", "positions_angstrom": [[3.095, 5.699, 11.289], [8.012, 8.216, 9.659], [10.097, 2.055, 12.046], [5.884, 2.443, 5.331], [9.941, 2.487, 10.503], [0.564, 1.267, 5.246], [5.283, 1.474, 15.124], [8.22, 1.629, 8.131], [8.558, 5.806, 9.077], [4.127, 5.206, 10.124], [4.979, 0.571, 7.096], [3.121, 4.092, 7.514], [7.38, 8.5, 12.319], [0.873, 9.405, 9.581], [1.886, 8.177, 11.752], [8.508, 2.124, 5.091], [9.821, 8.977, 11.558], [9.2, 8.319, 5.708], [1.64, 8.181, 8.854], [8.0, 7.351, 5.102], [5.595, 1.098, 9.573], [5.835, 0.018, 8.349], [8.519, 8.067, 11.212], [1.862, 1.843, 8.608], [3.276, 1.653, 5.462], [4.561, 7.752, 8.86], [8.592, 1.992, 9.673], [3.21, 4.994, 8.823], [9.988, 4.129, 10.433], [1.735, 6.624, 11.277], [7.584, 4.222, 11.313], [1.192, 6.808, 9.702], [7.012, 6.582, 7.379], [8.738, 5.152, 10.558], [3.934, 6.487, 6.001], [3.182, 8.416, 9.337], [9.583, 1.3, 7.328], [5.411, 6.386, 5.306], [4.66, 1.943, 6.281], [0.157, 7.94, 5.059], [6.974, 6.236, 5.778], [1.45, 0.144, 11.942], [3.165, 1.891, 9.527], [7.36, 3.62, 12.819], [1.915, 0.639, 7.516], [9.534, 1.0, 5.724], [1.792, 3.168, 7.646], [2.84, 7.321, 5.141], [8.152, 7.243, 8.339], [7.395, 0.229, 7.943], [2.162, 9.77, 5.255], [4.149, 7.168, 7.442], [7.429, 4.682, 5.459], [3.195, 5.057, 6.226], [1.643, 8.293, 5.638], [2.63, 2.106, 16.334], [5.083, 6.516, 9.805], [9.048, 9.944, 5.457], [7.467, 2.858, 7.373], [8.859, 6.494, 11.494], [4.859, 3.769, 10.372], [7.684, 8.55, 13.922], [4.41, 3.12, 7.37], [1.981, 0.748, 5.871], [4.549, 2.121, 10.295], [0.638, 1.863, 9.622], [5.608, 8.973, 8.716], [7.52, 5.381, 15.74], [7.337, 3.072, 5.765], [9.196, 7.953, 7.311], [1.437, 8.235, 7.235], [0.89, 9.368, 11.221], [5.717, 8.432, 17.463], [5.383, 6.148, 17.004], [2.247, 0.528, 22.513], [0.494, 6.926, 22.937], [2.252, 2.471, 13.564], [2.25, 9.775, 20.929], [3.788, 0.309, 18.223], [5.748, 9.782, 20.926], [9.246, 0.529, 22.511], [5.747, 7.255, 21.126], [9.468, 4.985, 18.862], [5.747, 0.532, 22.51], [7.494, 8.895, 19.298], [7.205, 3.222, 19.278], [5.747, 2.005, 21.12], [9.098, 4.084, 15.636], [7.498, 8.369, 21.409], [7.498, 4.486, 22.882], [5.746, 5.781, 22.514], [0.498, 3.114, 21.411], [3.998, 4.486, 22.886], [8.926, 0.958, 18.319], [5.696, 9.854, 18.806], [1.914, 3.792, 15.091], [7.924, 10.104, 14.479], [3.988, 5.817, 19.015], [2.613, 7.826, 17.421], [4.047, 8.538, 19.333], [0.497, 4.484, 22.882], [9.248, 7.25, 21.117], [0.893, 7.822, 15.184], [7.5, 6.929, 22.936], [5.662, 3.601, 17.016], [7.498, 3.118, 21.408], [2.247, 7.247, 21.123], [0.504, 8.734, 19.295], [3.996, 8.367, 21.413], [1.008, 6.551, 16.796], [7.497, 9.736, 22.884], [0.496, 9.734, 22.88], [9.535, 6.096, 17.032], [2.247, 1.997, 21.122], [0.914, 10.341, 17.212], [5.93, 4.217, 13.438], [3.995, 6.927, 22.941], [5.801, 4.712, 18.751], [9.248, 2.0, 21.122], [0.817, 6.049, 12.472], [3.962, 3.168, 18.999], [2.254, 9.462, 18.599], [3.996, 3.118, 21.411], [4.575, 2.578, 13.569], [8.891, 8.701, 16.923], [2.303, 4.513, 18.877], [2.246, 5.778, 22.515], [5.746, 4.533, 20.928], [3.996, 1.677, 22.937], [3.998, 9.736, 22.886], [7.404, 7.116, 16.851], [7.496, 1.679, 22.935], [9.244, 9.778, 20.926], [7.479, 5.92, 18.664], [4.482, 1.956, 17.21], [9.248, 4.527, 20.925], [0.497, 1.676, 22.94], [0.573, 3.5, 19.304], [9.264, 9.655, 18.707], [0.28, 2.807, 15.8], [9.247, 5.78, 22.509], [0.52, 0.499, 14.6], [0.498, 8.364, 21.408], [2.249, 4.526, 20.93], [0.91, 1.358, 13.009], [0.137, 6.756, 13.898], [4.418, 1.718, 11.84], [8.969, 3.604, 17.606], [2.227, 4.943, 16.835], [6.752, 7.774, 14.958], [0.396, 5.293, 14.972], [7.922, 2.235, 15.884], [6.256, 1.046, 17.847], [9.216, 7.88, 14.071], [10.064, 9.36, 15.34], [4.299, 7.277, 17.962], [7.793, 2.195, 17.8], [3.859, 4.129, 14.76], [0.818, 5.992, 18.792], [6.922, 2.04, 13.108], [5.608, 4.938, 15.445], [1.06, 1.248, 16.147], [8.645, 3.974, 13.707], [7.116, 1.216, 14.694]]}, "structure_after_r2SCAN": {"cell_angstrom": [10.5, 10.5, 28.0], "elements": "O O O O Si O O Si O Si O Si O O O O O Si Si O O Si Si Si O Si O O O Si O O O Si Si O O O Si O Si O O Si O Si O O Si O O O O O Si O O O O O O Si O Si Si O O O Si O O Si O O Hf O O O O O Hf O Hf Hf O O O Hf Hf O Hf Hf O O Hf Hf O O O O O O O O O Hf O O Hf Hf O O O O O O O Hf O O O Hf Hf Hf O Hf Hf O O O Hf O O O Hf O O O Hf O Hf O Hf O Al Al O O O O O O O O Sc Al Al O O O Sc Al O Al", "tags": "11101010110011101010101001111111010100000111000000000001100111001111000111221212221211212222211111112212122121221211212111211122221221122111212211111111111111111111", "positions_angstrom": [[3.052, 5.729, 11.293], [7.969, 8.246, 9.601], [10.028, 2.101, 12.005], [5.884, 2.443, 5.331], [9.914, 2.532, 10.469], [0.564, 1.267, 5.246], [5.126, 1.738, 14.883], [8.22, 1.629, 8.131], [8.663, 5.848, 9.012], [4.093, 5.209, 10.144], [4.979, 0.571, 7.096], [3.121, 4.092, 7.514], [7.205, 8.576, 12.097], [0.834, 9.408, 9.551], [1.795, 8.206, 11.746], [8.508, 2.124, 5.091], [9.754, 9.04, 11.53], [9.2, 8.319, 5.708], [1.616, 8.178, 8.848], [8.0, 7.351, 5.102], [5.601, 1.098, 9.584], [5.835, 0.018, 8.349], [8.454, 8.129, 11.145], [1.862, 1.843, 8.608], [3.276, 1.653, 5.462], [4.54, 7.75, 8.865], [8.574, 2.018, 9.663], [3.203, 4.982, 8.832], [9.96, 4.173, 10.447], [1.686, 6.645, 11.275], [7.432, 4.363, 11.023], [1.153, 6.812, 9.699], [7.012, 6.582, 7.379], [8.732, 5.218, 10.492], [3.934, 6.487, 6.001], [3.155, 8.398, 9.35], [9.583, 1.3, 7.328], [5.411, 6.386, 5.306], [4.66, 1.943, 6.281], [0.157, 7.94, 5.059], [6.974, 6.236, 5.778], [1.406, 0.199, 11.876], [3.167, 1.854, 9.502], [7.188, 3.8, 12.536], [1.915, 0.639, 7.516], [9.534, 1.0, 5.724], [1.792, 3.168, 7.646], [2.84, 7.321, 5.141], [8.152, 7.243, 8.339], [7.395, 0.229, 7.943], [2.162, 9.77, 5.255], [4.149, 7.168, 7.442], [7.429, 4.682, 5.459], [3.195, 5.057, 6.226], [1.643, 8.293, 5.638], [2.504, 2.5, 16.11], [5.057, 6.512, 9.819], [9.048, 9.944, 5.457], [7.467, 2.858, 7.373], [8.836, 6.56, 11.453], [4.763, 3.744, 10.467], [7.408, 8.675, 13.709], [4.41, 3.12, 7.37], [1.981, 0.748, 5.871], [4.518, 2.072, 10.312], [0.635, 1.915, 9.62], [5.575, 8.98, 8.717], [7.5, 5.648, 15.544], [7.337, 3.072, 5.765], [9.196, 7.953, 7.311], [1.437, 8.235, 7.235], [0.836, 9.412, 11.185], [5.591, 8.744, 17.143], [5.285, 6.443, 16.756], [2.142, 0.824, 22.184], [0.389, 7.223, 22.609], [2.178, 2.716, 13.358], [2.145, 10.071, 20.6], [3.702, 0.621, 17.939], [5.642, 10.078, 20.597], [9.141, 0.825, 22.182], [5.642, 7.551, 20.798], [9.309, 5.317, 18.572], [5.642, 0.828, 22.181], [7.413, 9.176, 18.946], [7.109, 3.536, 18.958], [5.642, 2.301, 20.791], [8.918, 4.191, 15.274], [7.393, 8.665, 21.08], [7.392, 4.783, 22.554], [5.642, 6.078, 22.185], [0.393, 3.41, 21.082], [3.893, 4.782, 22.557], [8.817, 1.31, 18.08], [5.6, 10.155, 18.483], [1.766, 4.165, 14.819], [7.637, 10.257, 14.18], [3.836, 6.118, 18.698], [2.493, 8.159, 17.117], [3.955, 8.834, 19.019], [0.392, 4.78, 22.554], [9.142, 7.546, 20.788], [0.659, 8.107, 14.912], [7.395, 7.225, 22.607], [5.566, 3.922, 16.673], [7.393, 3.415, 21.08], [2.142, 7.544, 20.794], [0.396, 8.982, 18.961], [3.891, 8.663, 21.084], [0.841, 6.941, 16.61], [7.392, 10.033, 22.555], [0.39, 10.03, 22.551], [9.358, 6.765, 17.044], [2.142, 2.294, 20.793], [0.813, 10.758, 17.104], [5.809, 4.453, 13.178], [3.89, 7.223, 22.612], [5.64, 5.009, 18.425], [9.143, 2.297, 20.793], [0.785, 6.062, 12.492], [3.888, 3.473, 18.709], [2.157, 9.794, 18.34], [3.891, 3.414, 21.082], [4.392, 2.844, 13.372], [8.693, 9.18, 16.566], [2.162, 4.778, 18.547], [2.142, 6.074, 22.186], [5.641, 4.829, 20.599], [3.891, 1.974, 22.608], [3.893, 10.032, 22.558], [7.325, 7.423, 16.67], [7.391, 1.975, 22.606], [9.14, 10.074, 20.597], [7.313, 6.215, 18.422], [4.38, 2.286, 16.944], [9.143, 4.823, 20.596], [0.392, 1.972, 22.612], [0.465, 3.756, 18.98], [9.188, 10.001, 18.378], [0.17, 3.062, 15.45], [9.142, 6.076, 22.18], [0.478, 0.707, 14.45], [0.393, 8.66, 21.08], [2.144, 4.822, 20.601], [0.913, 1.493, 12.88], [-0.104, 6.942, 13.737], [4.304, 1.646, 11.834], [8.859, 3.954, 17.274], [2.063, 5.31, 16.532], [6.457, 7.86, 14.693], [0.08, 5.582, 14.911], [7.796, 2.408, 15.582], [6.153, 1.367, 17.557], [8.937, 8.019, 13.908], [9.814, 9.631, 14.97], [4.17, 7.585, 17.656], [7.674, 2.504, 17.522], [3.725, 4.478, 14.514], [0.719, 6.24, 18.555], [6.787, 2.24, 12.849], [5.544, 5.38, 15.097], [0.976, 1.561, 15.94], [8.498, 4.208, 13.352], [6.911, 1.403, 14.42]]}, "run_times": ["melt and quench of 2 cells with the learned potential PET-MAD, 64 runs (164 atoms): 2,439 to 7,395 s each on 4 vCPUs (AMD EPYC, Intel Xeon).", "r²SCAN relaxation, 128 runs (164 atoms): 96 to 941 s each on 16 vCPUs (AMD EPYC, Intel Xeon).", "HSE06 single point, 4 runs (164 atoms): 360 to 808 s each on 16 vCPUs (AMD EPYC, Intel Xeon)."]}